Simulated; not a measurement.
{"formula": "Hf5PdSb3", "space_group": "P6_3/mcm", "property": "optical response and colour of a metal", "method": {"name": "r²SCAN", "program": "dft", "known_error": "In our tests on 21 metals, its reflectance near 633 nm missed the measured one by 4 percentage points in the median, but by 19 to 28 in copper, TiN and AuAl₂, and in an earlier test by 38 in VN."}, "notes": ["The spectrum is that of independent particles, without local fields or spin–orbit coupling. The free electrons' damping isn't calculated, but taken as 0.1 eV. The transitions between bands are smeared by 0.1 eV, and their lifetimes, which would smooth peaks and dips, are left out.", "A reflectance is a flat surface's at normal incidence, and the colour is that of its mirror reflection in daylight. They and ε are means over polarisations. The film is free-standing and has that mean ε, and the sunlight is AM1.5G. The sphere is far smaller than the wavelength, and a value for a range is a mean over photon energy.", "The lowest plasmon is taken as the first energy at which ε₁ rises through zero with an ε₂ under 2, or under 5 if that zero is sharp. The strongest peak of energy loss can lie far higher. Over 8 eV ε₁ often grazes zero, so the plasmon can be many eV wide, and another zero could have counted. Its energy hasn't been tested against measurement."], "values": {"unscreened_plasma_energy_of_free_electrons_eV": 2.73, "least_unscreened_plasma_energy_over_polarisations_eV": 2.01, "polarisation_of_plasmon_and_onset": "along c", "lowest_plasmon_eV": 17.76, "interband_onset_eV": null, "reflectance_percent": {"450 nm": 45, "550 nm": 53, "633 nm": 54, "650 nm": 54}, "permittivity_at_633_nm": {"ε1": 2.3, "ε2": 22}, "interband_ε2": {"0.5 eV": 79, "0.75 eV": 58, "1 eV": 36, "1.25 eV": 30, "1.5 eV": 23, "2 eV": 22, "3 eV": 13, "5 eV": 12}, "colour_CIELAB": {"L*": 78, "a*": -1, "b*": 7, "C*": 7}, "sunlight_absorbed_by_an_opaque_piece_percent": 44, "daylight_through_a_10_nm_film_percent": 23, "width_of_hyperbolic_range_eV": 0.0, "absorption_of_a_small_sphere_in_water_um2_per_um3": {"400 to 700 nm": 15, "700 to 1350 nm": 5.0}, "mean_interband_ε2_from_800_to_2500_nm": 42}, "structure": {"cell": {"a": 8.621, "c": 5.737}, "sites": [["Hf", "4d", "1/3", "2/3", 0], ["Hf", "6g", 0.2724, 0, 0.25], ["Pd", "2b", 0, 0, 0], ["Sb", "6g", 0.6164, 0, 0.25]], "relaxed_in": "r²SCAN", "starting_structure": "a guess, made by putting other elements into another crystal's structure, and relaxing or resizing it with learned potentials"}, "ground_state": {"method": "r²SCAN", "program": "dft", "energy_above_hull_meV_per_atom": 10, "magnetic_order": "none"}, "notes_on_the_results": {"notes": ["The free electrons' plasma energy is 2.73 eV (2.0 across c and 3.8 along c). The plasmon is given for light polarised along c, where the crystal conducts best. That polarisation's ε₁ first rises through zero at 1.94 eV, but with an ε₂ of 17 that is too damped to count as a plasmon. The lowest zero that is sharp, or has little loss, is the plasmon at 17.76 eV.", "For light polarised along c, the ε₂ of the transitions between bands is already over 1 at 0.3 eV, the lowest energy that is looked at, so no onset is given. A clear window, in which it stays under 1 just above the plasmon, is looked for only where the plasmon lies under 5 eV.", "At 633 nm, depending on the polarisation, it reflects 55% across c and 50% along c, a contrast of 5 points.", "The absorption of a small sphere of it in water has no strong, clear peak between 0.5 and 5 eV, but rises to 41 μm² per μm³ by 5 eV. The sphere's plasmon needs ε₁ near −3.5 and a small ε₂.", "From 0.3 eV, the lowest energy that is looked at, to 1.93 eV, ε₁ is negative for one polarisation and positive for another, and that is the widest of several such stretches. But to count as hyperbolic it has to be larger in size than ε₂ in both, and no such range is 0.05 eV wide. Within that stretch it comes nearest at 1.60 eV, where ε is 7.8 + 21i across c and −8.3 + 23i along c."]}, "run_times": {"this_property": ["r²SCAN single point with independent-particle optics (18 atoms, 200 k-points, 361 bands, k·p interpolation between the k-points): 10 min on 4 vCPUs (Intel Xeon)."]}}